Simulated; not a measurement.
{"title": "GeH₂(g) + Cl* → GeH₂Cl*, at a surface Si atom on Cl-covered Si(001)-2×1", "sort": "insertion in a surface bond", "process": "epitaxy on Si from the vapour, or its doping, pretreatment or contamination", "equation": "GeH₂(g) + Cl* → GeH₂Cl*", "surface": "Cl-covered Si(001)-2×1: rows of dimers, eight to a cell. Each dangling bond bears Cl. The site is a surface Si atom. In the equation, * marks a group on the surface.", "molecules": ["germylene"], "series": [{"series": "insertion in a surface bond, as the reaction changes (crystal: Si; face: (001)-2×1; cover of the other sites: Cl; at a surface Si atom)", "what_changes": "the reaction", "here": "GeH₂(g) + Cl* → GeH₂Cl*"}, {"series": "insertion in a surface bond, as the crystal changes (reaction: GeH₂(g) + Cl* → GeH₂Cl*; face: (001)-2×1; cover of the other sites: Cl)", "what_changes": "the crystal", "here": "Si, at a surface Si atom"}, {"series": "insertion in a surface bond, as the face changes (reaction: GeH₂(g) + Cl* → GeH₂Cl*; crystal: Si; cover of the other sites: Cl)", "what_changes": "the face", "here": "(001)-2×1, at a surface Si atom"}, {"series": "insertion in a surface bond, as the site's atoms change (reaction: GeH₂(g) + Cl* → GeH₂Cl*; crystal: Si; face: (001)-2×1; cover of the other sites: Cl)", "what_changes": "the site's atoms", "here": "at a surface Si atom"}], "method": {"slab": "The slab has 7 atomic layers, and was built at the bulk's r²SCAN+rVV10 lattice constants. Its lowest two layers are held, as is the underside's ending of H. The top's reconstruction and cover were chosen, and weren't tested against others. For this record DFT relaxed all but the 64 held atoms of the slab's 160 (Si₁₁₂H₃₂Cl₁₆), in a periodic cell of 15.37 by 15.37 Å at 90° (2.36 nm²) that is 27.5 Å high.", "dft": "Plane-wave PAW DFT in our DFT code, with a cutoff of 510 eV (around which the plane waves fade out), the single k-point (0.25, 0.25), Gaussian smearing of 0.02 eV and a dipole correction. Each gas is one molecule in a box, at the same cutoff. Structures were converged on r²SCAN+rVV10's own forces, to 0.03 eV/Å unless a doubt says otherwise, by our optimiser, in which a learned potential only chooses the next point. Each energy is then a single point with a search for lower electronic states, magnetic ones included. The values in HSE06-D3(BJ), rev-vdW-DF2, RPBE and ωB97M-V are such single points on r²SCAN+rVV10's structures, and not those methods' own minima or saddles. RPBE has no dispersion term, so can put a state that dispersion binds, as it does a large adsorbed molecule, far too high.", "search": "Paths were searched with the potential PET-MAD (PET-MAD-S 1.6, learned from r²SCAN without spin), with D3(BJ) added. From 1 choice of reacting atoms it relaxed 102 poses with the bonds half made, tried to climb from 8 of them to saddles, and drove the bonds from 10 other starts, and found 10 paths, repeats included. 5 of the lowest paths were then tried in DFT. The record gives one that runs downhill from the gas if there is one, and otherwise the lowest, preferring those without side reactions. Each saddle has a negative curvature in DFT, and was followed down on both sides. A lower path, or another reaction altogether, may exist. Any barrier between the gas and the path's start wasn't searched for in DFT.", "clusters": "A value “on a cluster” is the slab's in ωB97M-V, plus the named method's less ωB97M-V's on H11ClGeSi4, which is cut from each structure around the reacting atoms, with H on its 9 cut bonds. A gas is its own cluster. Those runs are our DFT code's, all-electron and scalar-relativistic, with the functionals in x2c-TZVPPall with added diffuse functions, and with no counterpoise correction. CCSD(T) is on restricted Hartree–Fock orbitals, with a frozen core and frozen natural orbitals, in x2c-TZVPPall, and MP2 adds the step to x2c-QZVPPall with diffuse functions, without extrapolating. Whatever the cluster leaves out, such as most of a molecule's binding by dispersion, stays the hybrid's. As a test of the cut, the change from r²SCAN+rVV10 to ωB97M-V in the reaction energy differs by 0.12 eV between cluster and slab, or 7% of that value.", "zero_point_terms": "They are harmonic, from the vibrations of 8 atoms at and around the reacting bonds, with all the others held. Each is for r²SCAN+rVV10's own states, and needn't suit a method whose value is between others.", "warnings": "The optimiser's points go through the program's interface for dynamics, which can warn of a trajectory's energy whenever the search jumps to an unrelated structure. A real change of electronic state at a given structure shows against its single point, and is then listed as a doubt."}, "known_errors": ["This sort of step hasn't been checked against measurements. Where 17 of our saddles' energies from the gas were set against experiments, mostly for small molecules on silicon and metals, r²SCAN+rVV10 was off by 0.38 eV on average (70% of their mean size), and too low in 16. On the same structures the error was 0.30 eV (55%) in rev-vdW-DF2, 0.28 eV (51%) in RPBE.", "In 94 random steps of this kind, a second search with two to four times the tries found a path more than 0.1 eV lower, or one with no barrier, in 6, where barriers averaged 1.0 eV. Six slower ones hadn't ended, and neither search can find a mechanism that wasn't among its routes.", "On our structures, mostly of non-metals, VASP's single points repeated 133 of r²SCAN+rVV10's barriers to 0.008 eV on average (1% of their mean size), and 159 reaction energies to 0.012 eV (1%). A finer k-mesh moved such values by under 0.01 eV on average (under 1%), and by 0.17 eV at most.", "Energies are electronic ones, extrapolated to no smearing, with no zero-point, thermal or entropy terms and no spin–orbit coupling. They hold for this slab and coverage, and the slab's size wasn't varied for this case."], "reacting_bonds": {"site_and_mechanism": "the Ge atom enters the Si–Cl bond", "bonds_to_form": ["Ge161–Si11", "Ge161–Cl159"], "bonds_to_break": ["Si11–Cl159"]}, "outcome": "One saddle was found on the path.", "values": [{"quantity": "barrier", "definition": "The energy of the saddle less that of the path's start.", "eV": {"r²SCAN+rVV10": 0.03, "CCSD(T) on a cluster": 0.12, "HSE06-D3(BJ)": 0.09, "rev-vdW-DF2": 0.05, "RPBE": 0.02, "ωB97M-V": 0.13}, "agreement": "The slab's 4 methods with dispersion span 0.10 eV.", "zero_point_term_to_add_eV": {"r²SCAN+rVV10": 0.0}}, {"quantity": "saddle's energy from the gas", "definition": "The energy of the saddle less that of the reactants apart. It's negative where the saddle lies below the gas's level.", "eV": {"r²SCAN+rVV10": -0.44, "CCSD(T) on a cluster": -0.23, "HSE06-D3(BJ)": -0.46, "rev-vdW-DF2": -0.36, "RPBE": 0.32, "ωB97M-V": -0.25}, "agreement": "The slab's 4 methods with dispersion agree on the sign, and span 0.21 eV, or 48% of r²SCAN+rVV10's value. RPBE, without dispersion, has the opposite sign to r²SCAN+rVV10.", "zero_point_term_to_add_eV": {"r²SCAN+rVV10": 0.1}}, {"quantity": "reverse barrier", "definition": "The energy of the saddle less that of the path's end.", "eV": {"r²SCAN+rVV10": 1.44, "CCSD(T) on a cluster": 1.56, "HSE06-D3(BJ)": 1.46, "rev-vdW-DF2": 1.23, "RPBE": 1.16, "ωB97M-V": 1.47}, "agreement": "The slab's 4 methods with dispersion span 0.24 eV, or 17% of r²SCAN+rVV10's value.", "zero_point_term_to_add_eV": {"r²SCAN+rVV10": -0.06}}, {"quantity": "largest rise", "definition": "Each method's own largest rise from one state to a later one, between the reactants and the products, among the states that it calculated. In r²SCAN+rVV10 it's from the path's start to the saddle.", "eV": {"r²SCAN+rVV10": 0.03, "CCSD(T) on a cluster": 0.12, "HSE06-D3(BJ)": 0.09, "rev-vdW-DF2": 0.05, "RPBE": 0.32, "ωB97M-V": 0.13}, "agreement": "The slab's 4 methods with dispersion span 0.10 eV.", "zero_point_term_to_add_eV": {"r²SCAN+rVV10": 0.0}}, {"quantity": "adsorption energy", "definition": "The energy of the path's start less that of the reactants apart. It's negative where the gas binds, before it reacts. Only places near the reacting sites were searched.", "eV": {"r²SCAN+rVV10": -0.47, "CCSD(T) on a cluster": -0.35, "HSE06-D3(BJ)": -0.55, "rev-vdW-DF2": -0.41, "RPBE": 0.3, "ωB97M-V": -0.38}, "agreement": "The slab's 4 methods with dispersion agree on the sign, and span 0.17 eV, or 36% of r²SCAN+rVV10's value. RPBE, without dispersion, has the opposite sign to r²SCAN+rVV10.", "zero_point_term_to_add_eV": {"r²SCAN+rVV10": 0.1}}, {"quantity": "reaction energy", "definition": "The energy of the path's end less that of the reactants apart. It's negative where the step releases energy. The product is the minimum in which this path ends, and may not be the lowest.", "eV": {"r²SCAN+rVV10": -1.88, "CCSD(T) on a cluster": -1.79, "HSE06-D3(BJ)": -1.92, "rev-vdW-DF2": -1.59, "RPBE": -0.84, "ωB97M-V": -1.71}, "agreement": "The slab's 4 methods with dispersion agree on the sign, and span 0.33 eV, or 18% of r²SCAN+rVV10's value. RPBE, without dispersion, has the same sign as r²SCAN+rVV10.", "zero_point_term_to_add_eV": {"r²SCAN+rVV10": 0.15}}], "rate_constants": {"about": "log₁₀ of rates in s⁻¹ over one saddle at one site, by harmonic transition-state theory. Each takes its method's energies, and r²SCAN+rVV10's quantum vibrations of the atoms that the zero-point terms cover, with those under 50 cm⁻¹ raised to that. The spread is that of the methods with dispersion. It isn't the whole error, since tunnelling, other paths, anharmonic motion and the other atoms' entropy are left out. None is given where a barrier is too low for the theory, or from a molecule that the method binds by under 3kT. They haven't been checked against measurements, and aren't rates of growth or etching.", "tables": [{"of": "From the gas over the saddle. It's for a free site and an ideal gas at 1 Torr, and holds while adsorbed molecules mostly desorb again. None is given where they would mostly fill the site.", "rates": [{"celsius": 400, "log10_per_second": {"r²SCAN+rVV10": 3.9, "CCSD(T) on a cluster": 2.3, "HSE06-D3(BJ)": 4.1, "rev-vdW-DF2": 3.3, "RPBE": -1.8, "ωB97M-V": 2.5}, "spread_in_decades": 1.8}, {"celsius": 600, "log10_per_second": {"r²SCAN+rVV10": 3.4, "CCSD(T) on a cluster": 2.2, "HSE06-D3(BJ)": 3.6, "rev-vdW-DF2": 3.0, "RPBE": -1.0, "ωB97M-V": 2.3}, "spread_in_decades": 1.4}, {"celsius": 800, "log10_per_second": {"r²SCAN+rVV10": 3.1, "CCSD(T) on a cluster": 2.1, "HSE06-D3(BJ)": 3.3, "rev-vdW-DF2": 2.8, "RPBE": -0.4, "ωB97M-V": 2.3}, "spread_in_decades": 1.2}, {"celsius": 1000, "log10_per_second": {"r²SCAN+rVV10": 3.0, "CCSD(T) on a cluster": 2.1, "HSE06-D3(BJ)": 3.1, "rev-vdW-DF2": 2.7, "RPBE": 0.0, "ωB97M-V": 2.2}, "spread_in_decades": 1.0}]}, {"of": "From the path's start over the saddle. The molecule can desorb instead, so this doesn't rank gases by how readily they react.", "rates": [{"celsius": 400, "log10_per_second": {"r²SCAN+rVV10": 12.0, "CCSD(T) on a cluster": 11.3, "HSE06-D3(BJ)": 11.6, "rev-vdW-DF2": 11.9, "RPBE": null, "ωB97M-V": 11.3}, "spread_in_decades": 0.7}, {"celsius": 600, "log10_per_second": {"r²SCAN+rVV10": 12.1, "CCSD(T) on a cluster": 11.6, "HSE06-D3(BJ)": 11.8, "rev-vdW-DF2": 12.0, "RPBE": null, "ωB97M-V": 11.5}, "spread_in_decades": 0.6}, {"celsius": 800, "log10_per_second": {"r²SCAN+rVV10": 12.1, "CCSD(T) on a cluster": null, "HSE06-D3(BJ)": 11.8, "rev-vdW-DF2": 12.0, "RPBE": null, "ωB97M-V": null}}, {"celsius": 1000, "log10_per_second": {"r²SCAN+rVV10": 12.1, "CCSD(T) on a cluster": null, "HSE06-D3(BJ)": 11.9, "rev-vdW-DF2": null, "RPBE": null, "ωB97M-V": null}}]}, {"of": "Backwards from the path's end over the saddle.", "rates": [{"celsius": 400, "log10_per_second": {"r²SCAN+rVV10": 2.3, "CCSD(T) on a cluster": 1.4, "HSE06-D3(BJ)": 2.2, "rev-vdW-DF2": 3.9, "RPBE": 4.4, "ωB97M-V": 2.2}, "spread_in_decades": 2.5}, {"celsius": 600, "log10_per_second": {"r²SCAN+rVV10": 4.8, "CCSD(T) on a cluster": 4.1, "HSE06-D3(BJ)": 4.7, "rev-vdW-DF2": 6.0, "RPBE": 6.4, "ωB97M-V": 4.6}, "spread_in_decades": 1.9}, {"celsius": 800, "log10_per_second": {"r²SCAN+rVV10": 6.3, "CCSD(T) on a cluster": 5.7, "HSE06-D3(BJ)": 6.2, "rev-vdW-DF2": 7.3, "RPBE": 7.6, "ωB97M-V": 6.2}, "spread_in_decades": 1.6}, {"celsius": 1000, "log10_per_second": {"r²SCAN+rVV10": 7.3, "CCSD(T) on a cluster": 6.9, "HSE06-D3(BJ)": 7.3, "rev-vdW-DF2": 8.2, "RPBE": 8.5, "ωB97M-V": 7.2}, "spread_in_decades": 1.3}]}]}, "states": {"about": "All of these are r²SCAN+rVV10's, unless a key names another method. An atom's number is its place in the cell, and a bonded neighbour is any atom within about 1.3 times the sum of the covalent radii, which at a saddle can be a mere contact. Energies count from the surface before the step, with any arriving gas far away. An imaginary wavenumber is from DFT's curvature along a direction that the optimiser's model gave, so its size is a lower limit. Stiff vibrations are the harmonic ones above 1300 cm⁻¹, of the atoms around the reacting bonds alone. Bader's charges are left out where their basins were doubtful, and on a slab with covalent bonds between like atoms, where their signs can mislead. Löwdin's are on another scale, and are too positive by the electrons that their orbitals miss, as their mean shows. A slab's gap and edges are those of the whole thin slab at its k-points, surface states and underside included, so they aren't the material's own. Those points omit Γ, so they can overstate even the slab's gap, and serve only to compare states. Where a molecule has no bound empty level, its LUMO is a state of its box. The dipole is the whole cell's, and is positive where its positive end is on top.", "in_order": [{"state": "the surface before the step", "is": "a minimum", "lengths_Å": {"Si11–Cl159": 2.06}, "bonded_neighbours_Å": {"Si11": "Cl159 2.06, Si23 2.36, Si27 2.36, Si12 2.42", "Cl159": "Si11 2.06"}, "loewdin_charges_e": {"Si11": 0.37, "Cl159": -0.2, "mean of all atoms": 0.04}, "gap_eV": {"r²SCAN+rVV10": 1.84, "HSE06-D3(BJ)": 2.3}, "band_edges_from_the_vacuum_eV": {"r²SCAN+rVV10": {"highest_filled": -6.37, "lowest_empty": -4.54}, "HSE06-D3(BJ)": {"highest_filled": -6.71, "lowest_empty": -4.41}}, "dipole_e_Å": -1.19}, {"state": "the arriving gas", "is": "a molecule of GeH₂", "stiff_vibrations_per_cm": [1905, 1916], "bonded_neighbours_Å": {"Ge161": "H162 1.59, H163 1.59"}, "loewdin_charges_e": {"Ge161": 0.25, "mean of all atoms": 0.04}, "homo_lumo_gap_eV": {"r²SCAN+rVV10": 2.47, "HSE06-D3(BJ)": 3.18}}, {"state": "the path's start", "is": "a minimum", "energy_eV": -0.47, "lengths_Å": {"Ge161–Si11": 3.19, "Ge161–Cl159": 2.58, "Si11–Cl159": 2.13}, "stiff_vibrations_per_cm": [1976, 1996], "bonded_neighbours_Å": {"Si11": "Cl159 2.13, Si23 2.37, Si27 2.37, Si12 2.43", "Cl159": "Si11 2.13, Ge161 2.58", "Ge161": "H163 1.56, H162 1.56, Cl159 2.58"}, "loewdin_charges_e": {"Si11": 0.34, "Cl159": -0.09, "Ge161": 0.1, "mean of all atoms": 0.04}, "gap_eV": {"r²SCAN+rVV10": 1.6, "HSE06-D3(BJ)": 2.03}, "dipole_e_Å": -1.14}, {"state": "the saddle", "is": "a saddle", "energy_eV": -0.44, "lengths_Å": {"Ge161–Si11": 2.82, "Ge161–Cl159": 2.5, "Si11–Cl159": 2.18}, "angles_deg": {"Cl159–Si11–Ge161": 58, "Si11–Cl159–Ge161": 74}, "imaginary_wavenumber_per_cm": 39, "stiff_vibrations_per_cm": [1982, 2014], "bonded_neighbours_Å": {"Si11": "Cl159 2.18, Si23 2.36, Si27 2.40, Si12 2.44", "Cl159": "Si11 2.18, Ge161 2.50", "Ge161": "H163 1.56, H162 1.56, Cl159 2.50"}, "loewdin_charges_e": {"Si11": 0.32, "Cl159": -0.1, "Ge161": 0.17, "mean of all atoms": 0.04}, "gap_eV": {"r²SCAN+rVV10": 1.61, "HSE06-D3(BJ)": 2.02}, "dipole_e_Å": -1.07}, {"state": "the path's end", "is": "a minimum", "energy_eV": -1.88, "lengths_Å": {"Ge161–Si11": 2.38, "Ge161–Cl159": 2.18, "Si11–Cl159": 3.47}, "stiff_vibrations_per_cm": [2141, 2165], "bonded_neighbours_Å": {"Si11": "Si23 2.35, Si27 2.35, Si12 2.40, Ge161 2.38", "Cl159": "Ge161 2.18", "Ge161": "H163 1.52, H162 1.52, Cl159 2.18, Si11 2.38"}, "loewdin_charges_e": {"Si11": 0.02, "Cl159": -0.26, "Ge161": 0.49, "mean of all atoms": 0.04}, "gap_eV": {"r²SCAN+rVV10": 1.84, "HSE06-D3(BJ)": 2.31}, "dipole_e_Å": -1.01}]}, "structures": {"about": "Positions in Å of the reacting groups and the atoms that hold them, with the vacuum along +z. The slab is periodic in its plane, so two bonded atoms may be printed a cell apart. The minima and saddles are r²SCAN+rVV10's.", "the path's start": "Si11 8.47 7.70 15.00; Si12 10.90 7.71 14.96; Si23 7.79 5.77 13.82; Si27 7.79 9.61 13.77; Cl159 7.63 7.87 16.95; Ge161 9.36 6.06 17.58; H162 10.06 7.04 18.58; H163 8.43 5.38 18.63", "the saddle": "Si11 8.45 7.65 15.06; Si12 10.88 7.73 14.96; Si23 7.78 5.76 13.81; Si27 7.80 9.57 13.78; Cl159 7.11 7.98 16.74; Ge161 9.00 6.60 17.62; H162 9.48 7.81 18.47; H163 8.18 5.83 18.69", "the path's end": "Si11 8.43 7.67 14.97; Si12 10.83 7.68 14.97; Si23 7.78 5.77 13.76; Si27 7.79 9.62 13.82; Cl159 5.91 9.31 16.71; Ge161 7.49 7.87 17.15; H162 8.39 8.55 18.18; H163 6.77 6.66 17.71"}, "run_times": ["relaxations with the learned potential PET-MAD and D3(BJ) (160 atoms): 26 s on 8 vCPUs (AMD EPYC).", "search for the step's paths with the learned potential PET-MAD and D3(BJ) (163 atoms): 1,742 s on 16 vCPUs (AMD EPYC).", "r²SCAN+rVV10 relaxation in our DFT code, with the learned potential PET-MAD choosing the steps, 4 runs (160 to 163 atoms): 49 to 149 s each on 16 vCPUs (AMD EPYC, Intel Xeon).", "r²SCAN+rVV10 single point in our DFT code, with a search for lower electronic states, 7 runs (160 to 163 atoms): 121 to 319 s each on 16 vCPUs (AMD EPYC, Intel Xeon).", "r²SCAN+rVV10 relaxation of a molecule in our DFT code, with the learned potential PET-MAD choosing the steps (3 atoms): 18 s on 8 vCPUs (AMD EPYC).", "r²SCAN+rVV10 single point of a molecule in our DFT code, with a search for lower electronic states (3 atoms): 21 s on 8 vCPUs (AMD EPYC).", "r²SCAN+rVV10 search for saddles and their ends in our DFT code, with the learned potential PET-MAD choosing the steps (163 atoms): 2,611 s on 16 vCPUs (Intel Xeon).", "rev-vdW-DF2 single point of a molecule in our DFT code, with a search for lower electronic states (3 atoms): 18 s on 8 vCPUs (AMD EPYC).", "RPBE single point of a molecule in our DFT code, with a search for lower electronic states (3 atoms): 14 s on 8 vCPUs (AMD EPYC).", "HSE06-D3(BJ) single point of a molecule in our DFT code, with a search for lower electronic states (3 atoms): 18 s on 8 vCPUs (AMD EPYC).", "ωB97M-V single point of a molecule in our DFT code, with a search for lower electronic states (3 atoms): 42 s on 8 vCPUs (AMD EPYC).", "rev-vdW-DF2 single point in our DFT code, with a search for lower electronic states (160 atoms): 108 s on 16 vCPUs (AMD EPYC).", "RPBE single point in our DFT code, with a search for lower electronic states (160 atoms): 100 s on 16 vCPUs (AMD EPYC).", "HSE06-D3(BJ) single point in our DFT code, with a search for lower electronic states (160 atoms): 22 s on one H200.", "ωB97M-V single point in our DFT code, with a search for lower electronic states (160 atoms): 75 s on one H200.", "rev-vdW-DF2 single points on 3 structures in our DFT code, with a search for lower electronic states (163 atoms): 343 s on 16 vCPUs (AMD EPYC).", "RPBE single points on 3 structures in our DFT code, with a search for lower electronic states (163 atoms): 264 s on 16 vCPUs (AMD EPYC).", "HSE06-D3(BJ) single points on 3 structures in our DFT code, with a search for lower electronic states (163 atoms): 95 s on one H200.", "ωB97M-V single points on 3 structures in our DFT code, with a search for lower electronic states (163 atoms): 218 s on one H200.", "r²SCAN+rVV10 force constants by finite differences in our DFT code, 4 runs (160 to 163 atoms): 501 to 1,228 s each on 16 vCPUs (AMD EPYC, Intel Xeon).", "r²SCAN+rVV10 force constants by finite differences in our DFT code (3 atoms): 59 s on 8 vCPUs (Intel Xeon).", "single points of a molecule or a capped cluster in HSE06-D3(BJ), ωB97M-V, r²SCAN+rVV10, in a triple-zeta basis, in our DFT code, 5 runs (3 to 17 atoms): 6 to 20 s each on 8 vCPUs (AMD EPYC, Intel Xeon).", "CCSD(T) of a molecule or a capped cluster in a triple-zeta basis, with MP2 in a quadruple-zeta one, in our DFT code, 2 runs (3 to 14 atoms): 8 to 52 s each on 8 vCPUs (Intel Xeon).", "CCSD(T) of a molecule or a capped cluster in a triple-zeta basis, with MP2 in a quadruple-zeta one, in our DFT code, 3 runs (17 atoms): 76 to 98 s each on 16 vCPUs (AMD EPYC)."]}